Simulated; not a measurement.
{"formula": "K4SiO4", "space_group": "P2_1/c", "property": "spin–orbit splittings at the band edges", "method": {"name": "r²SCAN with spin–orbit coupling", "program": "dft", "known_error": "In our tests on 11 semiconductors with no atom heavier than tellurium, r²SCAN's split-off energies were typically 5% under the measured ones (in Carrier and Wei, arXiv:cond-mat/0403409), while its gaps are usually too narrow, and its spin splittings have had only one test against measurement (Sakano et al., arXiv:1205.3005)."}, "notes": ["The bands, and so the gap, were made self-consistent with spin–orbit coupling, with no atom moved.", "The crystal has an inversion, which with time reversal keeps every level twofold, so no band's spins are split.", "Coordinates of k are in the reciprocal axes of the conventional cell.", "The remaining notes are on the crystal's structure and ground state.", "The gap in r²SCAN is typically 20 to 30% too narrow, by our tests."], "values": {"r²SCAN_gap_without_the_coupling_eV": 3.67, "r²SCAN_gap_with_the_coupling_eV": 3.67, "valence_top_at": "near k = (0.5, 0.46, 0)", "conduction_bottom_at": "Γ", "valence_spin_splitting_meV": 0, "valence_spin_splitting_coefficient_α_eV_Å": 0, "conduction_spin_splitting_meV": 0, "conduction_spin_splitting_coefficient_α_eV_Å": 0}, "structure": {"cell": {"a": 10.34, "b": 6.404, "c": 10.288, "beta": 112.56}, "sites": [["K", "4e", 0.065, 0.0894, 0.2008], ["K", "4e", 0.1582, 0.6112, 0.0801], ["K", "4e", 0.3699, 0.6701, 0.8894], ["K", "4e", 0.4251, 0.1885, 0.7947], ["Si", "4e", 0.2406, 0.131, 0.9885], ["O", "4e", 0.0887, 0.2325, 0.9709], ["O", "4e", 0.219, 0.4995, 0.3434], ["O", "4e", 0.3028, 0.5244, 0.6281], ["O", "4e", 0.3538, 0.1755, 0.5104]], "relaxed_in": "r²SCAN", "starting_structure": "a measured one from the Crystallography Open Database"}, "ground_state": {"method": "r²SCAN", "program": "dft", "energy_above_hull_meV_per_atom": 0, "magnetic_order": "none"}, "notes_on_the_results": {"notes": ["Without the coupling, neither edge is a threefold level that lies clear of the other bands, so no split-off energy is given."]}, "run_times": {"this_property": ["r²SCAN+SOC single point with band energies (36 atoms, 18 k-points, with a search for the band edges over many further k-points): 40 s on 16 vCPUs (AMD EPYC)."]}}